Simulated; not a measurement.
{"formula": "Ca2NiRh3Sn4", "space_group": "P-4m2", "property": "Bader charges", "method": {"name": "r²SCAN, with Bader's analysis of the density", "program": "our DFT code", "known_error": "In our tests on over 100 crystals, our DFT code's and VASP's mean charges of an element differed by 0.01 e in the median, and by about 0.3 e at most, in perchlorates, where our DFT code's match a calculation with all the electrons."}, "notes": ["Sites are numbered by element in the order of the structure's list, and are given only where an element's atoms differ by 0.05 e or more.", "A Bader charge is not an oxidation state: in a salt it's usually smaller, and in an alloy it also counts how the atoms share the space.", "Our own script averages the atoms' charges, and gives any maximum of the density on a bond between two like atoms of a non-metal or metalloid to those atoms.", "Electrons between the atoms, as in an electride, count as an atom's unless the density has a maximum there.", "The values leave out spin–orbit coupling."], "structure": {"cell": {"a": 4.477, "c": 10.535}, "sites": [["Ca", "2g", 0, 0.5, 0.2399], ["Ni", "1a", 0, 0, 0], ["Rh", "1b", 0.5, 0.5, 0], ["Rh", "2g", 0, 0.5, 0.6334], ["Sn", "1c", 0.5, 0.5, 0.5], ["Sn", "1d", 0, 0, 0.5], ["Sn", "2g", 0, 0.5, 0.8792]], "relaxed_in": "r²SCAN", "starting_structure": "a calculated one from the Alexandria database"}, "values": {"mean_charges_e": {"Ca": 1.45, "Ni": -0.4, "Rh": -1.09, "Sn": 0.19}, "charges_of_unlike_sites_e": {"Rh1": -0.93, "Rh2": -1.17, "Sn1": 0.31, "Sn2": 0.31, "Sn3": 0.07}, "mean_basin_volumes_Å3": {"Ca": 14.7, "Ni": 17.4, "Rh": 24.4, "Sn": 22.8}}, "ground_state": {"method": "r²SCAN", "program": "our DFT code", "energy_above_hull_meV_per_atom": 51, "magnetic_order": "none"}, "run_times": {"this_property": ["Our DFT code, r²SCAN single point with Bader charges (10 atoms, 432 k-points): 48 s on 4 vCPUs (AMD EPYC)."]}}